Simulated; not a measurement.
{"formula": "CsTbMgTe3", "space_group": "Cmcm", "property": "relaxed structure and formation energy", "method": {"name": "r²SCAN+rVV10", "program": "our DFT code"}, "notes": ["A learned potential took the relaxation's first steps, and DFT finished it. No distortion of lower symmetry was looked for, except any that an order of spins or orbitals brings, so the crystal may be unstable against one.", "The values with spin–orbit coupling rest on a further run, with no atom moved. All the others leave it out. In our tests on six compounds, our DFT code and VASP differed by 0.01 eV per atom on average in the coupling's effect on the formation energy.", "The hull is built from a list of measured and predicted phases of these elements, in the same method. Most of those were relaxed by a learned potential and then loosely by DFT, which in a few left the potential's cell as it was.", "A label such as Te1 counts that element's sites, in the structure's order.", "The formation energy is relative to bcc Cs, hcp Tb (taken without spin, though weak 5d moments would lower that metal by about 20 meV per atom in r²SCAN with 4f frozen), hcp Mg and trigonal Te.", "Tb is calculated as trivalent, with its 4f electrons held in the core, so their moment and levels are left out. Its PAW file is pslibrary's, regenerated with an added f projector that was set by agreement with VASP.", "Holding 4f in the core leaves false steps in formation energy from one lanthanide to the next. The energy above the hull mostly cancels these steps. A frozen 4f shell overstates the lanthanides' contraction. In our r²SCAN tests against measured cells, insulators' volumes were typically 2% too large with Pr or Nd and 1 to 2% too small with Dy to Tm, against 0.5% too large with Y, La or Lu.", "The gap in r²SCAN+rVV10 is typically 20 to 30% too narrow, by our tests.", "With spin–orbit coupling a gap in r²SCAN+rVV10 is usually too narrow, so it needn't be nearer the real one than the gap without.", "Its values with spin–orbit coupling are our DFT code's without it, plus the changes that VASP finds in r²SCAN, since our DFT code can't add it with our PAW files that hold 4f electrons in the core."], "values": {"formation_energy_eV_per_atom": -1.469, "energy_above_hull_meV_per_atom": 0, "band_gap_eV": 1.97, "gap_is_direct": false, "least_direct_gap_eV": 2.09, "density_g_per_cm3": 5.21, "volume_Å3_per_atom": 37.16, "magnetic_order_without_4f_moments": "none", "formation_energy_with_spin_orbit_eV_per_atom": -1.456, "band_gap_with_spin_orbit_eV": 1.72, "least_direct_gap_with_spin_orbit_eV": 1.83, "dimensions_of_bonding": 3, "is_polar": false, "nearest_neighbours_Å": {"Mg–Te": 2.75, "Tb–Te": 3.12, "Cs–Te": 3.81}, "neighbours": {"Cs": "8 Te (2 at 3.81, 4 at 3.94 and 2 at 4.09 Å)", "Tb": "6 Te (4 at 3.12 and 2 at 3.13 Å) [TbTe₆ octahedron]", "Mg": "4 Te (2 at 2.75 and 2 at 2.81 Å) [MgTe₄ tetrahedron, angles 107 to 119°]", "Te1": "2 Mg at 2.81 Å (107° apart), 2 Tb at 3.13 Å and 2 Cs at 3.81 Å", "Te2": "1 Mg at 2.75 Å, 2 Tb at 3.12 Å and 3 Cs (2 at 3.94 and 1 at 4.09 Å)"}, "shortest_distances_of_other_pairs_Å": {"Tb–Mg": 3.78}, "lowest_mixture_of_other_formulas": [{"formula": "Cs2Mg3Te4", "space_group": "Ibam", "share_of_atoms": 0.5, "formation_energy_eV_per_atom": -1.228, "structure_is_from": "OQMD"}, {"formula": "CsTb3Te5", "space_group": "Pnma", "share_of_atoms": 0.5, "formation_energy_eV_per_atom": -1.691, "structure_is_by_analogy": true}], "energy_above_that_mixture_meV_per_atom": -9}, "structure": {"cell": {"a": 4.509, "b": 16.715, "c": 11.832}, "sites": [["Cs", "4c", 0, 0.2556, 0.25], ["Tb", "4a", 0, 0, 0], ["Mg", "4c", 0, 0.5396, 0.25], ["Te", "4c", 0, 0.9397, 0.25], ["Te", "8f", 0, 0.3763, 0.5503]], "relaxed_in": "r²SCAN+rVV10", "before_relaxation": {"source": "a calculated one, made by putting other elements into a structure from the Materials Project or the Crystallography Open Database and relaxing it with the learned potential PET-OMat", "space_group": "Cmcm", "cell": {"a": 4.574, "b": 17.253, "c": 11.943}, "sites": [["Cs", "4c", 0, 0.2526, 0.25], ["Tb", "4a", 0, 0, 0], ["Mg", "4c", 0, 0.5341, 0.25], ["Te", "4c", 0, 0.9377, 0.25], ["Te", "8f", 0, 0.3814, 0.5527]]}}, "notes_on_the_results": {"notes": ["Through its 6 Te, Tb shares edges with 2 Tb and 4 Mg, and corners with 2 Tb (Tb–Te–Tb 142°). Through its 4 Te, Mg shares edges with 4 Tb, and corners with 2 Mg (Mg–Te–Mg 107°). That count leaves out Cs.", "No other structure of this formula was found to lie lower.", "No moments survive from a start with parallel spins.", "The band gap is indirect, from Γ to the zone-boundary point k = (0, 1, 0). The least direct gap lies at the zone-boundary point k = (0, 1, 0). Here k is in the reciprocal axes of the conventional cell.", "In VASP's r²SCAN, the gap with spin–orbit coupling is 1.77 eV, against 2.02 eV without it. Its band edges weren't searched for again with spin–orbit coupling, so its gap with that may be too wide."], "on_the_method": {"known_error": "On compounds with a large volume per atom in our tests, it missed measured formation enthalpies by 0.06 eV per atom and volumes by 1.7% on average. Its competing phases and elements may have used any of our builds. Put on one zero, their energies agreed within 0.13 meV per atom in nine of ten, but about one magnetic run in fifty ended in another state."}}, "run_times": {"relaxation_and_ground_state": ["The learned potential PET-OMat, first guess at the structure, which DFT may not use (12 atoms): 21 s on 4 vCPUs (AMD EPYC).", "Our DFT code, r²SCAN+rVV10 single point (12 atoms, 24 k-points, spin-polarised): 24 s on 4 vCPUs (Intel Xeon 6975P-C).", "Our DFT code, r²SCAN+rVV10 relaxation (12 atoms, 24 k-points, 7 steps): 42 s on 4 vCPUs (Intel Xeon 6975P-C).", "Our DFT code, r²SCAN+rVV10 relaxation (12 atoms, 120 k-points, 2 steps): 12 s on 16 vCPUs (AMD EPYC).", "Our DFT code, r²SCAN+rVV10 single point with band energies, 3 runs (12 atoms, 24 k-points): from 14 s (bands at 17 k-points) to 33 s (bands at 48 k-points) on 4 vCPUs, summing to 70 s."]}}